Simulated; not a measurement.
{"formula": "Na2Ti2Sb2O", "space_group": "I4/mmm", "property": "relaxed structure and ground state", "method": {"name": "BLYP", "program": "dft", "in_general": "The crystal is relaxed with density functional theory in a plane-wave PAW code, using BLYP, a GGA functional, with spin. DFT starts from a learned potential's guess (PET-MAD or PET-OMat) where that lies near the starting structure, and from the starting structure too where the guess goes far. A few collinear magnetic orders are tried wherever a moment survives, and the relaxation keeps the starting symmetry unless such an order lowers it. All this is at 0 K, for perfectly ordered crystals, without zero-point energy, spin–orbit coupling, a Hubbard U or long-range dispersion forces.", "caveats": ["The ground state's runs didn't search the filling of the open d or f shell, so a state of lower energy, perhaps with a gap, may have been missed."]}, "structure": {"cell": {"a": 4.212, "c": 16.999}, "sites": [["Na", "4e", 0, 0, 0.1824], ["Ti", "4c", 0, 0.5, 0], ["Sb", "4e", 0, 0, 0.3791], ["O", "2a", 0, 0, 0]], "relaxed_in": "BLYP", "starting_structure": "a measured one from the Crystallography Open Database", "before_relaxation": {"space_group": "I4/mmm", "cell": {"a": 4.153, "c": 16.56}, "sites": [["Na", "4e", 0, 0, 0.1812], ["Ti", "4c", 0, 0.5, 0], ["Sb", "4e", 0, 0, 0.3785], ["O", "2a", 0, 0, 0]]}}, "values": {"volume_Å3_per_atom": 21.54, "density_g_per_cm3": 4.42, "formation_energy_eV_per_atom": -1.132, "band_gap_eV": 0.0, "magnetic_order": "antiferromagnetic", "net_spin_moment_μB_per_formula_unit": 0.0, "largest_atomic_spin_moment_μB": 0.37}, "measured": ["Measured at an unlisted temperature: a = 4.153 Å and c = 16.560 Å (Ozawa et al., Journal of Solid State Chemistry 153, 275, 2000; COD 1521710). The relaxed volume is 5.6% larger. In the measured cell, the relaxed fractional coordinates put every atom within 0.02 Å of its measured place."], "notes_on_the_results": {"notes": ["Relaxed Na₂Ti₂Sb₂O: space group I4/mmm, 7 atoms in the primitive cell, 21.54 Å³ per atom, 4.42 g/cm³", "Neighbours: Na has 1 O at 3.10 Å and 5 Sb (4 at 3.16 and 1 at 3.34 Å). Ti has 2 O at 2.11 Å (180° apart), 4 Sb at 2.94 Å and 4 Ti at 2.98 Å. Sb has 4 Ti at 2.94 Å and 5 Na (4 at 3.16 and 1 at 3.34 Å). O has 4 Ti at 2.11 Å and 2 Na at 3.10 Å [OTi₄ square]. The shortest Na–Ti distance is 3.75 Å and Na–Na 3.76 Å.", "Formation energy: −1.132 eV per atom, from bcc Na (space group Im-3m), hcp Ti (space group P6_3/mmc), rhombohedral Sb (space group R-3m) and O₂ molecules.", "Magnetism: antiferromagnetic, with no net moment. Spins are opposed in half of the Ti–Ti pairs at 2.98 Å and in half at 4.21 Å. The spins form (101) layers 2.0 Å apart, two up and two down. The pairs that O bridges at over 140° are Ti–O–Ti at 4.21 Å (180°), half opposed. The moments within atomic spheres, whose radii are about 0.4 of each atom's shortest bond and so grow with it, are Ti ±0.37 and ±0.29 μB. DFT often gives a metal weak moments that the real one lacks, so these may not be real.", "This is the lowest state found from nine collinear starts. On the structure relaxed from parallel spins, rougher runs with fewer k-points give the states these energies in meV per Ti, by the share of Ti–Ti pairs that are opposed: this order (half at 2.97 Å and half at 4.20 Å), −5.7; parallel (0.2 μB on Ti), 0; no moments, +1.5. With each relaxed and with the full k-points, this state lies 10.7 meV per Ti below parallel spins.", "This order strains the crystal by up to 1.1% and shifts atoms by up to 0.03 Å, which is averaged out in the structure above. Before that averaging, half of Ti has 2 O at 2.08 and 2.09 Å and half has 2 O at 2.13 Å.", "Band gap (BLYP): none, as the valence and conduction bands overlap, by at least 0.27 eV. The density of states at the Fermi level, averaged over about 0.1 eV, is 0.20 per eV per atom."]}, "run_times": {"this_calculation": ["BLYP single point, 13 runs: from 6 s (7 atoms, 243 k-points, light settings) to 31 s (14 atoms, 100 k-points, spin-polarised, light settings) on 4 vCPUs, summing to 2.8 min.", "BLYP single point (28 atoms, 50 k-points, spin-polarised, light settings): 9 s on 16 vCPUs (AMD EPYC).", "BLYP relaxation (7 atoms, 243 k-points, spin-polarised, 6 steps): 11 s on 4 vCPUs (AMD EPYC).", "BLYP relaxation, 3 runs (14 atoms, spin-polarised): from 24 s (135 k-points, 4 steps) to 42 s (135 k-points, 6 steps) on 16 vCPUs, summing to 96 s.", "BLYP single point with band energies, 3 runs (14 atoms, 288 k-points, spin-polarised): from 22 s (bands at 31 k-points) to 1.7 min (bands at 225 k-points) on 16 vCPUs, summing to 2.6 min.", "Together these used 81 vCPU-minutes."]}}